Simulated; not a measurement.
{"formula": "Fe6Ga2B", "space_group": "P-62m", "property": "relaxed structure and formation energy", "method": {"name": "r²SCAN", "program": "dft", "known_error": "On magnetic metals in our tests, it missed measured formation enthalpies by 0.08 eV per atom and volumes by 2% on average. Its competing phases and elements may have used one too. Put on one zero, their energies agreed within 0.13 meV per atom in nine of ten, but about one magnetic run in fifty ended in another state."}, "notes": ["A learned potential took the relaxation's first steps, and DFT finished it. No distortion of lower symmetry was looked for, except any that an order of spins or orbitals brings, so the crystal may be unstable against one.", "The hull is built from a list of measured and predicted phases of these elements, in the same method. Most of those were relaxed by a learned potential and then loosely by DFT, which in a few left the potential's cell as it was.", "In our tests the cohesive energies of 22 transition metals missed by 0.4 eV per atom on average, and a compound carries its elements' errors in proportion.", "The states at the Fermi level are averaged over about 0.1 eV.", "A label such as Fe1 counts that element's sites, in the structure's order.", "Our list of phases has no other structure of this formula, so none was compared.", "r²SCAN puts the magnetic metals Cr, Fe and Co too low in energy beside many of their compounds, so one that has been made can seem unstable, most of all where that element is among its competing phases. In our tests, the formation energies of CoSb, Co₂P, Zr₂Co, HfCo₂, FeGe, FeSi and Cr₃Si lay about 0.1 to 0.2 eV per atom above measured ones, but those of Pt's alloys with Cr or Fe (CrPt₃, FePt, FePt₃ and Fe₃Pt) lay about as far below.", "r²SCAN can give a metal moments that are too large, or that the real one lacks, and can choose the wrong order."], "values": {"formation_energy_eV_per_atom": -0.142, "energy_above_hull_meV_per_atom": 21, "cohesive_energy_eV_per_atom": 4.57, "band_gap_eV": 0.0, "states_at_fermi_level_per_eV_per_atom": 0.64, "unenhanced_sommerfeld_coefficient_mJ_per_K2_per_mol_of_atoms": 1.5, "density_g_per_cm3": 7.73, "volume_Å3_per_atom": 11.59, "magnetic_order": "ferromagnetic", "kind_of_order_is_decided_in_this_method": true, "net_moment_μB_per_formula_unit": 15.0, "dimensions_of_bonding": 3, "is_polar": false, "nearest_neighbours_Å": {"Fe–B": 2.12, "Fe–Ga": 2.5}, "neighbours": {"Fe1": "2 B at 2.12 Å (87° apart), 2 Ga at 2.50 Å and 10 Fe at 2.51 to 2.96 Å", "Fe2": "1 B at 2.32 Å, 8 Fe (4 at 2.51, 2 at 2.91 and 2 at 2.96 Å) and 4 Ga at 2.53 Å", "Ga": "9 Fe (3 at 2.50 and 6 at 2.53 Å) and 2 Ga at 2.91 Å", "B": "9 Fe (6 at 2.12 and 3 at 2.32 Å) [BFe₉ tricapped trigonal prism]"}, "lowest_mixture_of_other_formulas": [{"formula": "Fe3Ga", "space_group": "Pm-3m", "share_of_atoms": 0.494, "formation_energy_eV_per_atom": -0.126, "structure_is_from": "the Materials Project"}, {"formula": "Fe2B", "space_group": "I4/mcm", "share_of_atoms": 0.333, "formation_energy_eV_per_atom": -0.243, "structure_is_from": "the Materials Project"}, {"formula": "Fe3Ga4", "space_group": "C2/m", "share_of_atoms": 0.173, "formation_energy_eV_per_atom": -0.113, "structure_is_from": "the Materials Project"}], "energy_above_that_mixture_meV_per_atom": 21}, "structure": {"cell": {"a": 6.432, "c": 2.912}, "sites": [["Fe", "3f", 0.2397, 0, 0], ["Fe", "3g", 0.6399, 0, 0.5], ["Ga", "2c", "1/3", "2/3", 0], ["B", "1b", 0, 0, 0.5]], "relaxed_in": "r²SCAN", "before_relaxation": {"source": "a calculated one from the Alexandria database", "space_group": "P-62m", "cell": {"a": 6.425, "c": 2.908}, "sites": [["Fe", "3f", 0.2374, 0, 0], ["Fe", "3g", 0.6348, 0, 0.5], ["Ga", "2c", "1/3", "2/3", 0], ["B", "1b", 0, 0, 0.5]]}}, "notes_on_the_results": {"notes": ["The formation energy is relative to ferromagnetic bcc Fe, α-Ga and α-rhombohedral B."]}, "run_times": {"relaxation_and_ground_state": ["The learned potential PET-OMat, first guess at the structure, which DFT may not use (9 atoms): 12 s on 4 vCPUs (AMD EPYC).", "r²SCAN single point, 10 runs: from 7 s (9 atoms, 432 k-points, light settings) to 73 s (18 atoms, 432 k-points, spin-polarised) on 4 vCPUs, summing to 4.8 min.", "r²SCAN single point, 3 runs (18 atoms, 216 k-points, spin-polarised, light settings): 12 to 19 s each on 16 vCPUs, summing to 48 s.", "r²SCAN relaxation, 3 runs (spin-polarised): from 29 s (9 atoms, 468 k-points, 6 steps) to 2.5 min (9 atoms, 1,088 k-points, 5 steps) on 4 vCPUs, summing to 5.3 min.", "r²SCAN relaxation (18 atoms, 200 k-points, spin-polarised, 6 steps): 44 s on 16 vCPUs (Intel Xeon).", "r²SCAN single point with band energies (9 atoms, 1,088 k-points, bands at 176 k-points, spin-polarised): 49 s on 4 vCPUs (Intel Xeon 6975P-C).", "Together these used 69 vCPU-minutes."]}}